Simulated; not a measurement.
{"series": "Ga through openings in monolayer InSe", "what_changes": "the opening", "about": "These values are gathered from the members' own records, and the series may have further members that aren't given here. A pair of members is compared in the methods that have both. The methods disagree on it if two put it in opposite orders, each by more than any stated margin, and it's otherwise too close to tell if one is within that margin. Signs are counted likewise. A percentage is null where the mean size is within the margin. Agreement between methods doesn't show that they're right.", "quantities": [{"quantity": "the barrier for one neutral atom to pass through, from where it lands on the upper face (0 where it falls into the opening; a low one can hide a deep trap, as it leaves out the energy to get away), in eV", "methods_and_checks": ["Plane-wave PAW DFT in our DFT code, on a neutral, free-standing sheet. r²SCAN+rVV10 (in TaS₂ and NbS₂, rev-vdW-DF2) relaxed the minima and paths, which the learned potential PET-MAD-S 1.6 proposed, and the other functionals are single points at its structures. The barriers are unchecked, as we found no measured one for a metal's passage through a known opening. Against related measurements, mostly on supported sheets or bulk crystals, r²SCAN+rVV10 missed two of our marks. Taking a top under the free atom's energy plus 0.3 eV as passable, it gave 4 of 5 reported outcomes (3 of them inferred with DFT's help), but not the only one that was blocked, Au at bilayer silica. For K on graphene it gave a binding 46% (0.46 eV) stronger, and a height just over 7% lower, than those on graphite, against marks of 25% and 7%. It met our marks on 6 bond lengths in graphene's holes (1.2% off on average; 4 are EXAFS fits of N-doped carbon powders) and on adatoms' sites and magnetism (5 of 6 right, but not Co's site). The search can miss a lower path or minimum. A second one, with other random starts and twice the effort, moved 5 of 58 random cases' barriers by over 0.1 eV: one down by 0.4 eV (53%), and four up by 8 to 14%. Another learned potential led DFT to a barrier over 0.1 eV lower in 2 of 27 (by 4 to 5%), and to such a deeper minimum in 1 of 28 (by 7% of its binding). Cells about twice as large moved 10 barriers by 0.05 eV on average (1.5% of their mean, but 45% of the smallest), and their binding energies by up to 7%, though the cases that depend most on the k-mesh weren't among them. In 4 cases VASP, on the same structures, differed by up to 0.02 eV in the barrier (at most 8%) and up to 0.13 eV in the binding energy (29% of that one)."], "members": [{"member": "no defect", "note": "The finer k-mesh moved r²SCAN+rVV10's binding energy from 1.30 to 1.03 eV, so it probably depends on the cell's size too. On that mesh the guest leaves a band partly filled, which at this coverage costs an energy that a lone atom wouldn't pay. The finer k-mesh moved r²SCAN+rVV10's barrier from 1.35 to 1.12 eV, so it probably depends on the cell's size too. On that mesh the guest leaves a band partly filled, which at this coverage costs an energy that a lone atom wouldn't pay.", "r²SCAN+rVV10": 1.12, "HSE06+rVV10": 1.15, "rev-vdW-DF2": 1.51, "RPBE": 1.48}, {"member": "one Se vacancy in the upper face", "note": "A trap lies on the path, out of which the atom has to climb about 1.8 eV in r²SCAN+rVV10, more than the barrier from above.", "r²SCAN+rVV10": 1.58, "HSE06+rVV10": 1.6, "rev-vdW-DF2": 1.47, "RPBE": 1.55}], "agreement": {"margin": 0.1, "all methods": {"on_each_member's_sign": {"agree": 2, "disagree": 0}, "on_each_pair's_order": {"agree": 0, "disagree": 0, "too_close_to_tell": 1}}, "HSE06+rVV10 against r²SCAN+rVV10": {"on_each_member's_sign": {"agree": 2, "disagree": 0}, "on_each_pair's_order": {"agree": 1, "disagree": 0}, "mean_difference": 0.025, "mean_absolute_difference_as_percent_of_the_mean_size": 1.9, "mean_absolute_difference_in_changes_between_members_as_percent_of_their_mean_size": 2.2}, "rev-vdW-DF2 against r²SCAN+rVV10": {"on_each_member's_sign": {"agree": 2, "disagree": 0}, "on_each_pair's_order": {"agree": 0, "disagree": 0, "too_close_to_tell": 1}, "mean_difference": 0.14, "mean_absolute_difference_as_percent_of_the_mean_size": 18.5, "mean_absolute_difference_in_changes_between_members_as_percent_of_their_mean_size": 108.7}, "RPBE against r²SCAN+rVV10": {"on_each_member's_sign": {"agree": 2, "disagree": 0}, "on_each_pair's_order": {"agree": 0, "disagree": 0, "too_close_to_tell": 1}, "mean_difference": 0.165, "mean_absolute_difference_as_percent_of_the_mean_size": 14.4, "mean_absolute_difference_in_changes_between_members_as_percent_of_their_mean_size": 84.8}}}, {"quantity": "the atom's binding energy in the deepest minimum that was found at the opening with the sheet's atoms in their places, from the free atom (positive where it binds), in eV", "methods_and_checks": ["Plane-wave PAW DFT in our DFT code, on a neutral, free-standing sheet. r²SCAN+rVV10 (in TaS₂ and NbS₂, rev-vdW-DF2) relaxed the minima and paths, which the learned potential PET-MAD-S 1.6 proposed, and the other functionals are single points at its structures. The barriers are unchecked, as we found no measured one for a metal's passage through a known opening. Against related measurements, mostly on supported sheets or bulk crystals, r²SCAN+rVV10 missed two of our marks. Taking a top under the free atom's energy plus 0.3 eV as passable, it gave 4 of 5 reported outcomes (3 of them inferred with DFT's help), but not the only one that was blocked, Au at bilayer silica. For K on graphene it gave a binding 46% (0.46 eV) stronger, and a height just over 7% lower, than those on graphite, against marks of 25% and 7%. It met our marks on 6 bond lengths in graphene's holes (1.2% off on average; 4 are EXAFS fits of N-doped carbon powders) and on adatoms' sites and magnetism (5 of 6 right, but not Co's site). The search can miss a lower path or minimum. A second one, with other random starts and twice the effort, moved 5 of 58 random cases' barriers by over 0.1 eV: one down by 0.4 eV (53%), and four up by 8 to 14%. Another learned potential led DFT to a barrier over 0.1 eV lower in 2 of 27 (by 4 to 5%), and to such a deeper minimum in 1 of 28 (by 7% of its binding). Cells about twice as large moved 10 barriers by 0.05 eV on average (1.5% of their mean, but 45% of the smallest), and their binding energies by up to 7%, though the cases that depend most on the k-mesh weren't among them. In 4 cases VASP, on the same structures, differed by up to 0.02 eV in the barrier (at most 8%) and up to 0.13 eV in the binding energy (29% of that one)."], "members": [{"member": "no defect", "note": "The finer k-mesh moved r²SCAN+rVV10's binding energy from 1.30 to 1.03 eV, so it probably depends on the cell's size too. On that mesh the guest leaves a band partly filled, which at this coverage costs an energy that a lone atom wouldn't pay. The finer k-mesh moved r²SCAN+rVV10's barrier from 1.35 to 1.12 eV, so it probably depends on the cell's size too. On that mesh the guest leaves a band partly filled, which at this coverage costs an energy that a lone atom wouldn't pay.", "r²SCAN+rVV10": 1.03, "HSE06+rVV10": 1.07, "rev-vdW-DF2": 1.35, "RPBE": 0.78}, {"member": "one Se vacancy in the upper face", "note": "In r²SCAN+rVV10 a minimum with an atom of the sheet out of its place lies 0.07 eV deeper.", "r²SCAN+rVV10": 2.23, "HSE06+rVV10": 2.27, "rev-vdW-DF2": 1.7, "RPBE": 1.05}], "agreement": {"margin": 0.1, "all methods": {"on_each_member's_sign": {"agree": 2, "disagree": 0}, "on_each_pair's_order": {"agree": 1, "disagree": 0}}, "HSE06+rVV10 against r²SCAN+rVV10": {"on_each_member's_sign": {"agree": 2, "disagree": 0}, "on_each_pair's_order": {"agree": 1, "disagree": 0}, "mean_difference": 0.04, "mean_absolute_difference_as_percent_of_the_mean_size": 2.5, "mean_absolute_difference_in_changes_between_members_as_percent_of_their_mean_size": 0.0}, "rev-vdW-DF2 against r²SCAN+rVV10": {"on_each_member's_sign": {"agree": 2, "disagree": 0}, "on_each_pair's_order": {"agree": 1, "disagree": 0}, "mean_difference": -0.105, "mean_absolute_difference_as_percent_of_the_mean_size": 26.1, "mean_absolute_difference_in_changes_between_members_as_percent_of_their_mean_size": 70.8}, "RPBE against r²SCAN+rVV10": {"on_each_member's_sign": {"agree": 2, "disagree": 0}, "on_each_pair's_order": {"agree": 1, "disagree": 0}, "mean_difference": -0.715, "mean_absolute_difference_as_percent_of_the_mean_size": 43.9, "mean_absolute_difference_in_changes_between_members_as_percent_of_their_mean_size": 77.5}}}]}